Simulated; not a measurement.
{"material": "amorphous Al₀.₆Zr₀.₄O₁.₀₃N₀.₄₄ on GaN", "family": "amorphous insulators on GaN and silicon carbide", "design": {"channel": "GaN", "host": "Al", "guest": "Zr", "share": 0.4, "nitrogen": 0.3}, "what": "one periodic stack of amorphous Al₀.₆Zr₀.₄O₁.₀₃N₀.₄₄ and GaN(0001), with two interfaces", "formula": "Al30Ga120Zr20H18N144O58", "method": "Quenched from the melt with the learned potential PET-MAD, and partly relaxed in r²SCAN with the channel's inner planes held. The barriers use this stack's line-up, HSE06 edges for the channel, and dielectric-dependent PBE0 edges for the vibrating glass. The channel is two mirrored halves, whose backs are capped with hydrogen and face each other across a gap.", "check_against_measurements": {"summary": "Barriers for holes were compared with 18 photoemission values from three groups, mostly of simple oxides on GaN. A change of insulator within one group's values was 0.63 eV off, against 1.03 eV for predicting no change, but among the metal oxides alone it was hardly better than predicting no change. Barriers for electrons failed the same check (1.6 eV off, no better than no change), and oxynitrides, the interface's own dipole and the other properties are unchecked.", "properties": {"barrier for holes": {"bar": "missed, with an error in a change of 0.63 eV, where 0.5 was allowed and predicting no change gives 1.03", "least_change_taken_as_resolved": "0.65 eV"}}, "failed": {"barrier for electrons": "an error in a change of 1.63 eV, against a bar of 0.50 and 1.60 for predicting no change"}}, "known_limit": "Against 12 measured cases on GaN and SiC, ten of this method's conduction edges were within about 0.8 eV, as often high as low. MgO's was about 3 eV too low, and that of an oxide of Al and Ti 1.5 eV too high. So a change in the barrier for electrons between insulators was no better than predicting none.", "caveats": ["By our own rule, a cell is partly crystallised if its cations' strongest Bragg peak is over half a perfect crystal's. Glassy ones have 0.15 to 0.4 of it, and some lie between.", "The hybrid's gaps of these glasses can miss those of real films by about 2 eV either way. Silica's is 9.9 eV against a measured 8.9 (Afanas'ev and Stesmans, 2000), and MgO's barriers on GaN are 2.3 eV for holes and 0.1 for electrons, against a measured 1.2 and 2.8 (Supardan and colleagues, 2019)."], "against_photoemission": "This very pair wasn't compared. In the check's Al₂O₃ on GaN, the insulator's conduction edge over the channel's valence edge is 0.13 eV above the median of 3 series of measurements (whose values span 0.8 eV), and the barrier for holes is within 0.1 eV of the median of 2 series of measurements (whose values span 0.8 eV). In the check's Al₀.₆₄Ti₀.₃₆O₁.₆₈ on GaN, the insulator's conduction edge over the channel's valence edge is 1.55 eV above one group's measured value, and the barrier for holes is 0.66 eV above one group's measured value. Nitrogen moves the valence edge, and this design may miss by another amount.", "quench_ps": 13.8, "partly_crystallised": false, "strongest_bragg_peak_of_the_cations": 0.226, "barriers_ev": {"electrons": 1.59, "holes": 0.127}, "r2scan_gap_at_one_k_point_ev": 1.607, "largest_force_left_ev_angstrom": 0.13, "structure_from_learned_potential": {"lattice_angstrom": [[9.567, 5.524, 0.0], [-9.567, 5.524, 0.0], [0.0, 0.0, 46.671]], "sites_fractional": [["Ga", 0.9997, 0.4989, 0.598], ["Ga", 0.1646, 0.831, 0.6047], ["Ga", 0.9988, 0.9932, 0.6044], ["Ga", 0.1684, 0.3335, 0.6007], ["Ga", 0.3343, 0.6689, 0.5996], ["Ga", 0.332, 0.1633, 0.6007], ["Ga", 0.5022, 0.4969, 0.598], ["Ga", 0.6705, 0.8343, 0.6], ["Ga", 0.4977, 0.9964, 0.6006], ["Ga", 0.662, 0.3266, 0.6007], ["Ga", 0.8313, 0.6614, 0.6045], ["Ga", 0.8359, 0.1713, 0.5999], ["N", 0.1665, 0.6683, 0.5868], ["N", 0.3297, 0.996, 0.5877], ["N", 0.163, 0.1625, 0.5892], ["N", 0.3345, 0.4995, 0.5868], ["N", 0.5028, 0.833, 0.5864], ["N", 0.4968, 0.3286, 0.5862], ["N", 0.6695, 0.666, 0.5871], ["N", 0.839, 0.0035, 0.5883], ["N", 0.6658, 0.1624, 0.5865], ["N", 0.8299, 0.4966, 0.5876], ["N", 0.9978, 0.8286, 0.5891], ["N", 0.0027, 0.3324, 0.5865], ["Ga", 0.167, 0.6682, 0.5453], ["Ga", 0.3322, 0.9986, 0.5459], ["Ga", 0.1655, 0.1653, 0.5462], ["Ga", 0.3333, 0.5001, 0.5451], ["Ga", 0.5006, 0.8336, 0.545], ["Ga", 0.4995, 0.3321, 0.5448], ["Ga", 0.6682, 0.667, 0.5454], ["Ga", 0.835, 0.0007, 0.5459], ["Ga", 0.6663, 0.166, 0.5451], ["Ga", 0.8323, 0.5003, 0.5457], ["Ga", 0.9999, 0.8324, 0.5469], ["Ga", 0.0004, 0.333, 0.5448], ["N", 0.0, 0.5, 0.5318], ["N", 0.1667, 0.8333, 0.5318], ["N", 0.0, 0.0, 0.5318], ["N", 0.1667, 0.3333, 0.5318], ["N", 0.3333, 0.6667, 0.5318], ["N", 0.3333, 0.1667, 0.5318], ["N", 0.5, 0.5, 0.5318], ["N", 0.6667, 0.8333, 0.5318], ["N", 0.5, 0.0, 0.5318], ["N", 0.6667, 0.3333, 0.5318], ["N", 0.8333, 0.6667, 0.5318], ["N", 0.8333, 0.1667, 0.5318], ["Ga", 0.0, 0.5, 0.4899], ["Ga", 0.1667, 0.8333, 0.4899], ["Ga", 0.0, 0.0, 0.4899], ["Ga", 0.1667, 0.3333, 0.4899], ["Ga", 0.3333, 0.6667, 0.4899], ["Ga", 0.3333, 0.1667, 0.4899], ["Ga", 0.5, 0.5, 0.4899], ["Ga", 0.6667, 0.8333, 0.4899], ["Ga", 0.5, 0.0, 0.4899], ["Ga", 0.6667, 0.3333, 0.4899], ["Ga", 0.8333, 0.6667, 0.4899], ["Ga", 0.8333, 0.1667, 0.4899], ["N", 0.1667, 0.6667, 0.4762], ["N", 0.3333, 1.0, 0.4762], ["N", 0.1667, 0.1667, 0.4762], ["N", 0.3333, 0.5, 0.4762], ["N", 0.5, 0.8333, 0.4762], ["N", 0.5, 0.3333, 0.4762], ["N", 0.6667, 0.6667, 0.4762], ["N", 0.8333, 1.0, 0.4762], ["N", 0.6667, 0.1667, 0.4762], ["N", 0.8333, 0.5, 0.4762], ["N", 0.0, 0.8333, 0.4762], ["N", 1.0, 0.3333, 0.4762], ["Ga", 0.1667, 0.6667, 0.4342], ["Ga", 0.3333, 1.0, 0.4342], ["Ga", 0.1667, 0.1667, 0.4342], ["Ga", 0.3333, 0.5, 0.4342], ["Ga", 0.5, 0.8333, 0.4342], ["Ga", 0.5, 0.3333, 0.4342], ["Ga", 0.6667, 0.6667, 0.4342], ["Ga", 0.8333, 1.0, 0.4342], ["Ga", 0.6667, 0.1667, 0.4342], ["Ga", 0.8333, 0.5, 0.4342], ["Ga", 0.0, 0.8333, 0.4342], ["Ga", 1.0, 0.3333, 0.4342], ["N", 0.0, 0.5, 0.4205], ["N", 0.1667, 0.8333, 0.4205], ["N", 0.0, 0.0, 0.4205], ["N", 0.1667, 0.3333, 0.4205], ["N", 0.3333, 0.6667, 0.4205], ["N", 0.3333, 0.1667, 0.4205], ["N", 0.5, 0.5, 0.4205], ["N", 0.6667, 0.8333, 0.4205], ["N", 0.5, 0.0, 0.4205], ["N", 0.6667, 0.3333, 0.4205], ["N", 0.8333, 0.6667, 0.4205], ["N", 0.8333, 0.1667, 0.4205], ["Ga", 0.0, 0.5, 0.3786], ["Ga", 0.1667, 0.8333, 0.3786], ["Ga", 0.0, 0.0, 0.3786], ["Ga", 0.1667, 0.3333, 0.3786], ["Ga", 0.3333, 0.6667, 0.3786], ["Ga", 0.3333, 0.1667, 0.3786], ["Ga", 0.5, 0.5, 0.3786], ["Ga", 0.6667, 0.8333, 0.3786], ["Ga", 0.5, 0.0, 0.3786], ["Ga", 0.6667, 0.3333, 0.3786], ["Ga", 0.8333, 0.6667, 0.3786], ["Ga", 0.8333, 0.1667, 0.3786], ["N", 0.1667, 0.6667, 0.3649], ["N", 0.3333, 1.0, 0.3649], ["N", 0.1667, 0.1667, 0.3649], ["N", 0.3333, 0.5, 0.3649], ["N", 0.5, 0.8333, 0.3649], ["N", 0.5, 0.3333, 0.3649], ["N", 0.6667, 0.6667, 0.3649], ["N", 0.8333, 1.0, 0.3649], ["N", 0.6667, 0.1667, 0.3649], ["N", 0.8333, 0.5, 0.3649], ["N", 0.0, 0.8333, 0.3649], ["N", 1.0, 0.3333, 0.3649], ["H", 0.3333, 1.0, 0.343], ["H", 0.1667, 0.1667, 0.343], ["H", 0.3333, 0.5, 0.343], ["H", 0.5, 0.8333, 0.343], ["H", 0.6667, 0.6667, 0.343], ["H", 0.6667, 0.1667, 0.343], ["H", 0.8333, 0.5, 0.343], ["H", 0.0, 0.8333, 0.343], ["H", 1.0, 0.3333, 0.343], ["Ga", 0.0047, 0.5099, 0.0039], ["Ga", 0.1658, 0.8453, 0.0021], ["Ga", 0.0045, 0.0206, 0.994], ["Ga", 0.1667, 0.3405, 0.0023], ["Ga", 0.3375, 0.6744, 0.0083], ["Ga", 0.3381, 0.1715, 0.9976], ["Ga", 0.5011, 0.5036, 0.9971], ["Ga", 0.6769, 0.837, 0.0004], ["Ga", 0.5022, 0.0075, 0.0017], ["Ga", 0.671, 0.3443, 0.9972], ["Ga", 0.8395, 0.6749, 0.9986], ["Ga", 0.8305, 0.1695, 0.0023], ["N", 0.1718, 0.6786, 0.0152], ["N", 0.3355, 0.0066, 0.0143], ["N", 0.1715, 0.1742, 0.0126], ["N", 0.3366, 0.5063, 0.014], ["N", 0.5071, 0.8402, 0.0139], ["N", 0.5018, 0.3389, 0.0123], ["N", 0.6675, 0.6648, 0.0129], ["N", 0.8388, 0.0072, 0.0143], ["N", 0.6656, 0.176, 0.0138], ["N", 0.837, 0.5086, 0.0138], ["N", 0.9994, 0.8473, 0.0126], ["N", 0.0009, 0.3401, 0.0152], ["Ga", 0.166, 0.6682, 0.0574], ["Ga", 0.3338, 0.0017, 0.056], ["Ga", 0.1666, 0.1654, 0.0548], ["Ga", 0.3345, 0.4987, 0.0566], ["Ga", 0.5036, 0.8364, 0.0567], ["Ga", 0.5002, 0.3336, 0.0544], ["Ga", 0.6666, 0.6653, 0.055], ["Ga", 0.8357, 0.001, 0.0555], ["Ga", 0.667, 0.1691, 0.0557], ["Ga", 0.832, 0.5007, 0.0556], ["Ga", 0.9984, 0.8357, 0.0548], ["Ga", 0.9999, 0.3334, 0.0566], ["N", 0.0, 0.5, 0.0694], ["N", 0.1667, 0.8333, 0.0694], ["N", 0.0, 0.0, 0.0694], ["N", 0.1667, 0.3333, 0.0694], ["N", 0.3333, 0.6667, 0.0694], ["N", 0.3333, 0.1667, 0.0694], ["N", 0.5, 0.5, 0.0694], ["N", 0.6667, 0.8333, 0.0694], ["N", 0.5, 0.0, 0.0694], ["N", 0.6667, 0.3333, 0.0694], ["N", 0.8333, 0.6667, 0.0694], ["N", 0.8333, 0.1667, 0.0694], ["Ga", 0.0, 0.5, 0.1113], ["Ga", 0.1667, 0.8333, 0.1113], ["Ga", 0.0, 0.0, 0.1113], ["Ga", 0.1667, 0.3333, 0.1113], ["Ga", 0.3333, 0.6667, 0.1113], ["Ga", 0.3333, 0.1667, 0.1113], ["Ga", 0.5, 0.5, 0.1113], ["Ga", 0.6667, 0.8333, 0.1113], ["Ga", 0.5, 0.0, 0.1113], ["Ga", 0.6667, 0.3333, 0.1113], ["Ga", 0.8333, 0.6667, 0.1113], ["Ga", 0.8333, 0.1667, 0.1113], ["N", 0.1667, 0.6667, 0.125], ["N", 0.3333, 1.0, 0.125], ["N", 0.1667, 0.1667, 0.125], ["N", 0.3333, 0.5, 0.125], ["N", 0.5, 0.8333, 0.125], ["N", 0.5, 0.3333, 0.125], ["N", 0.6667, 0.6667, 0.125], ["N", 0.8333, 1.0, 0.125], ["N", 0.6667, 0.1667, 0.125], ["N", 0.8333, 0.5, 0.125], ["N", 0.0, 0.8333, 0.125], ["N", 1.0, 0.3333, 0.125], ["Ga", 0.1667, 0.6667, 0.1669], ["Ga", 0.3333, 1.0, 0.1669], ["Ga", 0.1667, 0.1667, 0.1669], ["Ga", 0.3333, 0.5, 0.1669], ["Ga", 0.5, 0.8333, 0.1669], ["Ga", 0.5, 0.3333, 0.1669], ["Ga", 0.6667, 0.6667, 0.1669], ["Ga", 0.8333, 1.0, 0.1669], ["Ga", 0.6667, 0.1667, 0.1669], ["Ga", 0.8333, 0.5, 0.1669], ["Ga", 0.0, 0.8333, 0.1669], ["Ga", 1.0, 0.3333, 0.1669], ["N", 0.0, 0.5, 0.1807], ["N", 0.1667, 0.8333, 0.1807], ["N", 0.0, 0.0, 0.1807], ["N", 0.1667, 0.3333, 0.1807], ["N", 0.3333, 0.6667, 0.1807], ["N", 0.3333, 0.1667, 0.1807], ["N", 0.5, 0.5, 0.1807], ["N", 0.6667, 0.8333, 0.1807], ["N", 0.5, 0.0, 0.1807], ["N", 0.6667, 0.3333, 0.1807], ["N", 0.8333, 0.6667, 0.1807], ["N", 0.8333, 0.1667, 0.1807], ["Ga", 0.0, 0.5, 0.2226], ["Ga", 0.1667, 0.8333, 0.2226], ["Ga", 0.0, 0.0, 0.2226], ["Ga", 0.1667, 0.3333, 0.2226], ["Ga", 0.3333, 0.6667, 0.2226], ["Ga", 0.3333, 0.1667, 0.2226], ["Ga", 0.5, 0.5, 0.2226], ["Ga", 0.6667, 0.8333, 0.2226], ["Ga", 0.5, 0.0, 0.2226], ["Ga", 0.6667, 0.3333, 0.2226], ["Ga", 0.8333, 0.6667, 0.2226], ["Ga", 0.8333, 0.1667, 0.2226], ["N", 0.1667, 0.6667, 0.2363], ["N", 0.3333, 1.0, 0.2363], ["N", 0.1667, 0.1667, 0.2363], ["N", 0.3333, 0.5, 0.2363], ["N", 0.5, 0.8333, 0.2363], ["N", 0.5, 0.3333, 0.2363], ["N", 0.6667, 0.6667, 0.2363], ["N", 0.8333, 1.0, 0.2363], ["N", 0.6667, 0.1667, 0.2363], ["N", 0.8333, 0.5, 0.2363], ["N", 0.0, 0.8333, 0.2363], ["N", 1.0, 0.3333, 0.2363], ["H", 0.3333, 1.0, 0.2582], ["H", 0.1667, 0.1667, 0.2582], ["H", 0.3333, 0.5, 0.2582], ["H", 0.5, 0.8333, 0.2582], ["H", 0.6667, 0.6667, 0.2582], ["H", 0.6667, 0.1667, 0.2582], ["H", 0.8333, 0.5, 0.2582], ["H", 0.0, 0.8333, 0.2582], ["H", 1.0, 0.3333, 0.2582], ["N", 0.377, 0.5188, 0.6898], ["O", 0.3714, 0.4437, 0.9072], ["Zr", 0.8737, 0.8596, 0.937], ["Al", 0.6012, 0.7893, 0.7695], ["Zr", 0.4835, 0.8391, 0.8337], ["O", 0.9181, 0.8879, 0.6988], ["O", 0.8329, 0.2729, 0.7378], ["O", 0.213, 0.5985, 0.8122], ["Zr", 0.4049, 0.2141, 0.833], ["O", 0.6721, 0.1672, 0.6861], ["O", 0.6741, 0.1745, 0.7835], ["O", 0.521, 0.8725, 0.7897], ["Al", 0.9618, 0.1418, 0.9184], ["O", 0.9933, 0.5077, 0.8539], ["Zr", 0.1538, 0.9858, 0.7732], ["O", 0.2367, 0.7329, 0.7441], ["O", 0.8191, 0.4591, 0.6806], ["Zr", 0.5002, 0.6536, 0.6574], ["Zr", 0.5486, 0.5461, 0.7201], ["O", 0.3231, 0.7275, 0.8636], ["O", 0.9517, 0.2141, 0.7825], ["O", 0.9614, 0.6802, 0.811], ["O", 0.1516, 0.501, 0.8906], ["N", 0.1651, 0.8218, 0.646], ["O", 0.5116, 0.2307, 0.8712], ["Al", 0.9388, 0.7658, 0.7252], ["N", 0.224, 0.1731, 0.6964], ["Al", 0.1012, 0.6774, 0.9426], ["O", 0.0384, 0.5209, 0.9642], ["O", 0.0551, 0.7664, 0.6994], ["O", 0.8742, 0.691, 0.9584], ["Al", 0.8588, 0.7599, 0.8048], ["O", 0.8385, 0.1919, 0.9638], ["N", 0.5055, 0.9725, 0.8993], ["N", 0.3533, 0.1528, 0.7869], ["O", 0.9896, 0.96, 0.6452], ["N", 0.49, 0.9911, 0.6418], ["O", 0.3582, 0.035, 0.6857], ["Al", 0.3107, 0.4912, 0.8148], ["Al", 0.3331, 0.8317, 0.6578], ["N", 0.6853, 0.8423, 0.641], ["Al", 0.7502, 0.8465, 0.7169], ["N", 0.4486, 0.0233, 0.8341], ["O", 0.1283, 0.5536, 0.6856], ["Al", 0.2211, 0.3873, 0.885], ["O", 0.2786, 0.0188, 0.8967], ["Zr", 0.6743, 0.0112, 0.6588], ["N", 0.6561, 0.8874, 0.8554], ["Zr", 0.3281, 0.3263, 0.6687], ["O", 0.9587, 0.9389, 0.7957], ["Al", 0.6938, 0.3047, 0.864], ["Zr", 0.7677, 0.7989, 0.8757], ["O", 0.8293, 0.1914, 0.6411], ["Al", 0.8477, 0.293, 0.7753], ["O", 0.1632, 0.8378, 0.9623], ["Al", 0.6901, 0.0322, 0.8796], ["O", 0.7629, 0.1955, 0.8655], ["O", 0.1463, 0.4344, 0.7405], ["Zr", 0.2639, 0.2798, 0.9395], ["Al", 0.1721, 0.5054, 0.6533], ["O", 0.6624, 0.7069, 0.6867], ["O", 0.2211, 0.1219, 0.8499], ["Al", 0.1127, 0.2966, 0.7625], ["O", 0.7187, 0.396, 0.8323], ["Al", 0.9121, 0.0406, 0.7727], ["Zr", 0.4745, 0.0398, 0.7872], ["Al", 0.9875, 0.3471, 0.9529], ["O", 0.2591, 0.3771, 0.7848], ["Al", 0.7832, 0.3058, 0.6618], ["O", 0.4592, 0.4863, 0.9581], ["O", 0.3651, 0.8051, 0.6945], ["Zr", 0.3351, 0.9865, 0.9373], ["Al", 0.965, 0.4505, 0.8929], ["N", 0.641, 0.3074, 0.6404], ["Al", 0.3968, 0.3365, 0.7813], ["O", 0.1499, 0.3511, 0.9621], ["O", 0.2299, 0.4283, 0.848], ["N", 0.963, 0.9002, 0.8921], ["N", 0.4666, 0.414, 0.8163], ["Zr", 0.1184, 0.673, 0.7815], ["Al", 0.3243, 0.8955, 0.7222], ["N", 0.4804, 0.0478, 0.7387], ["O", 0.698, 0.9545, 0.6978], ["Zr", 0.2842, 0.6, 0.7198], ["O", 0.4849, 0.7331, 0.9204], ["O", 0.1873, 0.361, 0.641], ["Al", 0.8907, 0.5054, 0.8239], ["N", 0.5164, 0.3544, 0.6887], ["N", 0.6907, 0.6505, 0.9105], ["N", 0.3319, 0.671, 0.6406], ["O", 0.3343, 0.1654, 0.6412], ["O", 0.2189, 0.9803, 0.7319], ["O", 0.0105, 0.4843, 0.6377], ["Zr", 0.398, 0.188, 0.7203], ["Al", 0.1391, 0.0522, 0.8836], ["Zr", 0.1396, 0.9794, 0.6777], ["O", 0.2591, 0.767, 0.9242], ["O", 0.6913, 0.3919, 0.9591], ["N", 0.7018, 0.8398, 0.9611], ["O", 0.2403, 0.8743, 0.7908], ["Al", 0.3785, 0.7748, 0.8993], ["O", 0.9785, 0.5942, 0.9159], ["Al", 0.8225, 0.81, 0.6604], ["O", 0.7558, 0.6927, 0.8384], ["Zr", 0.625, 0.937, 0.9383], ["Zr", 0.6816, 0.0908, 0.7288], ["N", 0.7535, 0.9432, 0.7511], ["Zr", 0.7694, 0.5231, 0.9271], ["Al", 0.5953, 0.5972, 0.8188], ["O", 0.7581, 0.6829, 0.7315], ["O", 0.0078, 0.773, 0.7592], ["O", 0.7787, 0.4072, 0.8941], ["N", 0.3352, 0.1559, 0.9566], ["Al", 0.4286, 0.045, 0.8745], ["O", 0.4968, 0.9946, 0.9617], ["O", 0.469, 0.649, 0.8216], ["Al", 0.5122, 0.5893, 0.9256], ["N", 0.1376, 0.2084, 0.9011], ["O", 0.9383, 0.4612, 0.7899], ["O", 0.0864, 0.1245, 0.7561], ["Al", 0.6696, 0.4648, 0.661], ["O", 0.6881, 0.7033, 0.7883], ["Zr", 0.002, 0.6312, 0.6669], ["Al", 0.1754, 0.5626, 0.8523], ["N", 0.8195, 0.6476, 0.6461], ["O", 0.4636, 0.3697, 0.7464], ["N", 0.0198, 0.0558, 0.9521], ["O", 0.9533, 0.3057, 0.9167], ["N", 0.7861, 0.9969, 0.9093], ["N", 0.4851, 0.6642, 0.7413], ["Al", 0.4815, 0.1496, 0.6575], ["O", 0.511, 0.494, 0.6391]]}, "structure_after_r2scan": {"lattice_angstrom": [[9.567, 5.524, 0.0], [-9.567, 5.524, 0.0], [0.0, 0.0, 46.671]], "sites_fractional": [["Ga", 0.9991, 0.4978, 0.5978], ["Ga", 0.162, 0.8284, 0.605], ["Ga", 0.9966, 0.9906, 0.605], ["Ga", 0.1663, 0.331, 0.6006], ["Ga", 0.3319, 0.6667, 0.6001], ["Ga", 0.3311, 0.1615, 0.6007], ["Ga", 0.5005, 0.4947, 0.5983], ["Ga", 0.668, 0.8321, 0.6007], ["Ga", 0.4954, 0.9932, 0.6008], ["Ga", 0.6601, 0.324, 0.601], ["Ga", 0.8288, 0.6589, 0.6049], ["Ga", 0.8338, 0.1696, 0.6008], ["N", 0.1657, 0.6672, 0.5867], ["N", 0.3281, 0.994, 0.5877], ["N", 0.1613, 0.16, 0.5893], ["N", 0.333, 0.4976, 0.5869], ["N", 0.5008, 0.8304, 0.5865], ["N", 0.4958, 0.3272, 0.5862], ["N", 0.6677, 0.6643, 0.5874], ["N", 0.8373, 0.002, 0.5889], ["N", 0.6644, 0.1601, 0.5868], ["N", 0.8284, 0.4947, 0.5878], ["N", 0.9955, 0.8268, 0.5893], ["N", 0.0004, 0.3298, 0.5866], ["Ga", 0.1672, 0.6684, 0.5454], ["Ga", 0.332, 0.9983, 0.546], ["Ga", 0.1652, 0.1648, 0.5464], ["Ga", 0.3333, 0.5002, 0.5452], ["Ga", 0.5004, 0.8333, 0.5453], ["Ga", 0.4995, 0.3321, 0.5449], ["Ga", 0.6681, 0.667, 0.5457], ["Ga", 0.8348, 0.0007, 0.5463], ["Ga", 0.6662, 0.1657, 0.5454], ["Ga", 0.8319, 0.5002, 0.5459], ["Ga", 0.9996, 0.8321, 0.5471], ["Ga", 0.9999, 0.3324, 0.545], ["N", 0.0, 0.5, 0.5318], ["N", 0.1667, 0.8333, 0.5318], ["N", 0.0, 0.0, 0.5318], ["N", 0.1667, 0.3333, 0.5318], ["N", 0.3333, 0.6667, 0.5318], ["N", 0.3333, 0.1667, 0.5318], ["N", 0.5, 0.5, 0.5318], ["N", 0.6667, 0.8333, 0.5318], ["N", 0.5, 0.0, 0.5318], ["N", 0.6667, 0.3333, 0.5318], ["N", 0.8333, 0.6667, 0.5318], ["N", 0.8333, 0.1667, 0.5318], ["Ga", 0.0, 0.5, 0.4899], ["Ga", 0.1667, 0.8333, 0.4899], ["Ga", 0.0, 0.0, 0.4899], ["Ga", 0.1667, 0.3333, 0.4899], ["Ga", 0.3333, 0.6667, 0.4899], ["Ga", 0.3333, 0.1667, 0.4899], ["Ga", 0.5, 0.5, 0.4899], ["Ga", 0.6667, 0.8333, 0.4899], ["Ga", 0.5, 0.0, 0.4899], ["Ga", 0.6667, 0.3333, 0.4899], ["Ga", 0.8333, 0.6667, 0.4899], ["Ga", 0.8333, 0.1667, 0.4899], ["N", 0.1667, 0.6667, 0.4762], ["N", 0.3333, 1.0, 0.4762], ["N", 0.1667, 0.1667, 0.4762], ["N", 0.3333, 0.5, 0.4762], ["N", 0.5, 0.8333, 0.4762], ["N", 0.5, 0.3333, 0.4762], ["N", 0.6667, 0.6667, 0.4762], ["N", 0.8333, 1.0, 0.4762], ["N", 0.6667, 0.1667, 0.4762], ["N", 0.8333, 0.5, 0.4762], ["N", 0.0, 0.8333, 0.4762], ["N", 1.0, 0.3333, 0.4762], ["Ga", 0.1667, 0.6667, 0.4342], ["Ga", 0.3333, 1.0, 0.4342], ["Ga", 0.1667, 0.1667, 0.4342], ["Ga", 0.3333, 0.5, 0.4342], ["Ga", 0.5, 0.8333, 0.4342], ["Ga", 0.5, 0.3333, 0.4342], ["Ga", 0.6667, 0.6667, 0.4342], ["Ga", 0.8333, 1.0, 0.4342], ["Ga", 0.6667, 0.1667, 0.4342], ["Ga", 0.8333, 0.5, 0.4342], ["Ga", 0.0, 0.8333, 0.4342], ["Ga", 1.0, 0.3333, 0.4342], ["N", 0.0, 0.5, 0.4205], ["N", 0.1667, 0.8333, 0.4205], ["N", 0.0, 0.0, 0.4205], ["N", 0.1667, 0.3333, 0.4205], ["N", 0.3333, 0.6667, 0.4205], ["N", 0.3333, 0.1667, 0.4205], ["N", 0.5, 0.5, 0.4205], ["N", 0.6667, 0.8333, 0.4205], ["N", 0.5, 0.0, 0.4205], ["N", 0.6667, 0.3333, 0.4205], ["N", 0.8333, 0.6667, 0.4205], ["N", 0.8333, 0.1667, 0.4205], ["Ga", 0.0, 0.5, 0.3786], ["Ga", 0.1667, 0.8333, 0.3786], ["Ga", 0.0, 0.0, 0.3786], ["Ga", 0.1667, 0.3333, 0.3786], ["Ga", 0.3333, 0.6667, 0.3786], ["Ga", 0.3333, 0.1667, 0.3786], ["Ga", 0.5, 0.5, 0.3786], ["Ga", 0.6667, 0.8333, 0.3786], ["Ga", 0.5, 0.0, 0.3786], ["Ga", 0.6667, 0.3333, 0.3786], ["Ga", 0.8333, 0.6667, 0.3786], ["Ga", 0.8333, 0.1667, 0.3786], ["N", 0.1667, 0.6667, 0.3649], ["N", 0.3333, 1.0, 0.3649], ["N", 0.1667, 0.1667, 0.3649], ["N", 0.3333, 0.5, 0.3649], ["N", 0.5, 0.8333, 0.3649], ["N", 0.5, 0.3333, 0.3649], ["N", 0.6667, 0.6667, 0.3649], ["N", 0.8333, 1.0, 0.3649], ["N", 0.6667, 0.1667, 0.3649], ["N", 0.8333, 0.5, 0.3649], ["N", 0.0, 0.8333, 0.3649], ["N", 1.0, 0.3333, 0.3649], ["H", 0.3333, 1.0, 0.343], ["H", 0.1667, 0.1667, 0.343], ["H", 0.3333, 0.5, 0.343], ["H", 0.5, 0.8333, 0.343], ["H", 0.6667, 0.6667, 0.343], ["H", 0.6667, 0.1667, 0.343], ["H", 0.8333, 0.5, 0.343], ["H", 0.0, 0.8333, 0.343], ["H", 1.0, 0.3333, 0.343], ["Ga", 0.0031, 0.5072, 0.0041], ["Ga", 0.1666, 0.8437, 0.0025], ["Ga", 0.0022, 0.0129, 0.9948], ["Ga", 0.166, 0.339, 0.0014], ["Ga", 0.3363, 0.6716, 0.0078], ["Ga", 0.3382, 0.1668, 0.9967], ["Ga", 0.4986, 0.4982, 0.9966], ["Ga", 0.6727, 0.8318, 0.9996], ["Ga", 0.5006, 0.0011, 0.0013], ["Ga", 0.6686, 0.3405, 0.9976], ["Ga", 0.8387, 0.6708, 0.9981], ["Ga", 0.8335, 0.1663, 0.0002], ["N", 0.1707, 0.6756, 0.0153], ["N", 0.3367, 0.0045, 0.0146], ["N", 0.1709, 0.1724, 0.0121], ["N", 0.3355, 0.5036, 0.0139], ["N", 0.5058, 0.8362, 0.0147], ["N", 0.5, 0.3345, 0.0125], ["N", 0.6669, 0.6602, 0.0127], ["N", 0.8358, 0.0028, 0.0138], ["N", 0.6676, 0.1717, 0.0125], ["N", 0.8354, 0.5054, 0.0139], ["N", 0.9976, 0.842, 0.0131], ["N", 0.0001, 0.3375, 0.0149], ["Ga", 0.1662, 0.6682, 0.0572], ["Ga", 0.3341, 0.0018, 0.0558], ["Ga", 0.1669, 0.1656, 0.0543], ["Ga", 0.3344, 0.4984, 0.0562], ["Ga", 0.5032, 0.8357, 0.0566], ["Ga", 0.4995, 0.333, 0.0543], ["Ga", 0.6666, 0.6647, 0.0546], ["Ga", 0.8349, 0.0005, 0.055], ["Ga", 0.6675, 0.1686, 0.0549], ["Ga", 0.8317, 0.5008, 0.0555], ["Ga", 0.9978, 0.8349, 0.0549], ["Ga", 0.9997, 0.3328, 0.0563], ["N", 0.0, 0.5, 0.0694], ["N", 0.1667, 0.8333, 0.0694], ["N", 0.0, 0.0, 0.0694], ["N", 0.1667, 0.3333, 0.0694], ["N", 0.3333, 0.6667, 0.0694], ["N", 0.3333, 0.1667, 0.0694], ["N", 0.5, 0.5, 0.0694], ["N", 0.6667, 0.8333, 0.0694], ["N", 0.5, 0.0, 0.0694], ["N", 0.6667, 0.3333, 0.0694], ["N", 0.8333, 0.6667, 0.0694], ["N", 0.8333, 0.1667, 0.0694], ["Ga", 0.0, 0.5, 0.1113], ["Ga", 0.1667, 0.8333, 0.1113], ["Ga", 0.0, 0.0, 0.1113], ["Ga", 0.1667, 0.3333, 0.1113], ["Ga", 0.3333, 0.6667, 0.1113], ["Ga", 0.3333, 0.1667, 0.1113], ["Ga", 0.5, 0.5, 0.1113], ["Ga", 0.6667, 0.8333, 0.1113], ["Ga", 0.5, 0.0, 0.1113], ["Ga", 0.6667, 0.3333, 0.1113], ["Ga", 0.8333, 0.6667, 0.1113], ["Ga", 0.8333, 0.1667, 0.1113], ["N", 0.1667, 0.6667, 0.125], ["N", 0.3333, 1.0, 0.125], ["N", 0.1667, 0.1667, 0.125], ["N", 0.3333, 0.5, 0.125], ["N", 0.5, 0.8333, 0.125], ["N", 0.5, 0.3333, 0.125], ["N", 0.6667, 0.6667, 0.125], ["N", 0.8333, 1.0, 0.125], ["N", 0.6667, 0.1667, 0.125], ["N", 0.8333, 0.5, 0.125], ["N", 0.0, 0.8333, 0.125], ["N", 1.0, 0.3333, 0.125], ["Ga", 0.1667, 0.6667, 0.1669], ["Ga", 0.3333, 1.0, 0.1669], ["Ga", 0.1667, 0.1667, 0.1669], ["Ga", 0.3333, 0.5, 0.1669], ["Ga", 0.5, 0.8333, 0.1669], ["Ga", 0.5, 0.3333, 0.1669], ["Ga", 0.6667, 0.6667, 0.1669], ["Ga", 0.8333, 1.0, 0.1669], ["Ga", 0.6667, 0.1667, 0.1669], ["Ga", 0.8333, 0.5, 0.1669], ["Ga", 0.0, 0.8333, 0.1669], ["Ga", 1.0, 0.3333, 0.1669], ["N", 0.0, 0.5, 0.1807], ["N", 0.1667, 0.8333, 0.1807], ["N", 0.0, 0.0, 0.1807], ["N", 0.1667, 0.3333, 0.1807], ["N", 0.3333, 0.6667, 0.1807], ["N", 0.3333, 0.1667, 0.1807], ["N", 0.5, 0.5, 0.1807], ["N", 0.6667, 0.8333, 0.1807], ["N", 0.5, 0.0, 0.1807], ["N", 0.6667, 0.3333, 0.1807], ["N", 0.8333, 0.6667, 0.1807], ["N", 0.8333, 0.1667, 0.1807], ["Ga", 0.0, 0.5, 0.2226], ["Ga", 0.1667, 0.8333, 0.2226], ["Ga", 0.0, 0.0, 0.2226], ["Ga", 0.1667, 0.3333, 0.2226], ["Ga", 0.3333, 0.6667, 0.2226], ["Ga", 0.3333, 0.1667, 0.2226], ["Ga", 0.5, 0.5, 0.2226], ["Ga", 0.6667, 0.8333, 0.2226], ["Ga", 0.5, 0.0, 0.2226], ["Ga", 0.6667, 0.3333, 0.2226], ["Ga", 0.8333, 0.6667, 0.2226], ["Ga", 0.8333, 0.1667, 0.2226], ["N", 0.1667, 0.6667, 0.2363], ["N", 0.3333, 1.0, 0.2363], ["N", 0.1667, 0.1667, 0.2363], ["N", 0.3333, 0.5, 0.2363], ["N", 0.5, 0.8333, 0.2363], ["N", 0.5, 0.3333, 0.2363], ["N", 0.6667, 0.6667, 0.2363], ["N", 0.8333, 1.0, 0.2363], ["N", 0.6667, 0.1667, 0.2363], ["N", 0.8333, 0.5, 0.2363], ["N", 0.0, 0.8333, 0.2363], ["N", 1.0, 0.3333, 0.2363], ["H", 0.3333, 1.0, 0.2582], ["H", 0.1667, 0.1667, 0.2582], ["H", 0.3333, 0.5, 0.2582], ["H", 0.5, 0.8333, 0.2582], ["H", 0.6667, 0.6667, 0.2582], ["H", 0.6667, 0.1667, 0.2582], ["H", 0.8333, 0.5, 0.2582], ["H", 0.0, 0.8333, 0.2582], ["H", 1.0, 0.3333, 0.2582], ["N", 0.3658, 0.5074, 0.6896], ["O", 0.3458, 0.4083, 0.9069], ["Zr", 0.8573, 0.8543, 0.9368], ["Al", 0.5828, 0.7719, 0.7702], ["Zr", 0.4587, 0.8155, 0.8352], ["O", 0.9028, 0.8745, 0.6992], ["O", 0.8193, 0.2577, 0.7375], ["O", 0.1861, 0.5965, 0.8122], ["Zr", 0.3735, 0.1832, 0.8337], ["O", 0.6505, 0.1546, 0.6864], ["O", 0.6556, 0.1455, 0.7814], ["O", 0.4991, 0.8477, 0.7914], ["Al", 0.9256, 0.1347, 0.9236], ["O", 0.9756, 0.4879, 0.8546], ["Zr", 0.1342, 0.9676, 0.772], ["O", 0.2178, 0.7154, 0.7436], ["O", 0.8104, 0.4508, 0.681], ["Zr", 0.4912, 0.645, 0.6581], ["Zr", 0.5345, 0.5315, 0.7206], ["O", 0.2936, 0.7113, 0.864], ["O", 0.9349, 0.1978, 0.7834], ["O", 0.9391, 0.6615, 0.8112], ["O", 0.1506, 0.5008, 0.8935], ["N", 0.1565, 0.8145, 0.6462], ["O", 0.4869, 0.2079, 0.8706], ["Al", 0.9215, 0.7495, 0.7247], ["N", 0.2166, 0.1647, 0.6962], ["Al", 0.0615, 0.6797, 0.944], ["O", 0.0298, 0.5244, 0.9644], ["O", 0.0408, 0.7524, 0.6994], ["O", 0.8814, 0.6845, 0.957], ["Al", 0.8388, 0.7434, 0.8059], ["O", 0.864, 0.1947, 0.9617], ["N", 0.49, 0.9681, 0.9022], ["N", 0.3338, 0.1318, 0.7877], ["O", 0.9831, 0.9535, 0.6458], ["N", 0.4839, 0.9828, 0.6418], ["O", 0.3477, 0.0242, 0.6849], ["Al", 0.3054, 0.4452, 0.8191], ["Al", 0.3253, 0.8262, 0.6583], ["N", 0.6781, 0.836, 0.6417], ["Al", 0.7332, 0.832, 0.7176], ["N", 0.4235, 0.9993, 0.8346], ["O", 0.1168, 0.5386, 0.686], ["Al", 0.1921, 0.3616, 0.8864], ["O", 0.2543, 0.0027, 0.8967], ["Zr", 0.6671, 0.0036, 0.6598], ["N", 0.6307, 0.8682, 0.8577], ["Zr", 0.3197, 0.3155, 0.6682], ["O", 0.9402, 0.9207, 0.7961], ["Al", 0.6693, 0.2838, 0.8638], ["Zr", 0.7433, 0.78, 0.8765], ["O", 0.8209, 0.1862, 0.6423], ["Al", 0.8294, 0.2737, 0.7752], ["O", 0.1583, 0.8405, 0.9635], ["Al", 0.6669, 0.0165, 0.8815], ["O", 0.7409, 0.1775, 0.8662], ["O", 0.1352, 0.4204, 0.7421], ["Zr", 0.2355, 0.2459, 0.9399], ["Al", 0.1685, 0.4993, 0.6537], ["O", 0.6496, 0.697, 0.6874], ["O", 0.191, 0.105, 0.8509], ["Al", 0.0967, 0.2801, 0.7637], ["O", 0.7011, 0.3782, 0.8325], ["Al", 0.8944, 0.0241, 0.7737], ["Zr", 0.4521, 0.0163, 0.7877], ["Al", 0.9967, 0.3622, 0.9511], ["O", 0.2405, 0.3516, 0.7868], ["Al", 0.7678, 0.2942, 0.6634], ["O", 0.4466, 0.4658, 0.9585], ["O", 0.3506, 0.7931, 0.6949], ["Zr", 0.3276, 0.9711, 0.9355], ["Al", 0.9404, 0.4401, 0.8925], ["N", 0.6338, 0.301, 0.6406], ["Al", 0.3808, 0.3143, 0.7816], ["O", 0.1502, 0.3536, 0.9612], ["O", 0.1973, 0.4054, 0.8491], ["N", 0.9375, 0.8779, 0.8932], ["N", 0.4464, 0.3911, 0.8177], ["Zr", 0.0975, 0.6552, 0.781], ["Al", 0.3063, 0.8786, 0.7227], ["N", 0.4604, 0.0307, 0.7393], ["O", 0.685, 0.9447, 0.6989], ["Zr", 0.2688, 0.5849, 0.7204], ["O", 0.4319, 0.6841, 0.9198], ["O", 0.182, 0.355, 0.6407], ["Al", 0.8719, 0.4869, 0.8238], ["N", 0.5083, 0.3454, 0.6892], ["N", 0.6644, 0.6314, 0.911], ["N", 0.3263, 0.6666, 0.641], ["O", 0.3326, 0.1613, 0.6408], ["O", 0.2018, 0.9668, 0.7304], ["O", 0.0134, 0.486, 0.6369], ["Zr", 0.3889, 0.1765, 0.7196], ["Al", 0.1095, 0.0331, 0.8847], ["Zr", 0.1295, 0.9668, 0.6787], ["O", 0.2233, 0.7501, 0.9246], ["O", 0.6853, 0.3841, 0.9596], ["N", 0.6766, 0.8146, 0.9606], ["O", 0.2227, 0.8588, 0.7892], ["Al", 0.2891, 0.678, 0.901], ["O", 0.956, 0.5802, 0.9152], ["Al", 0.8143, 0.803, 0.6611], ["O", 0.7367, 0.6753, 0.8396], ["Zr", 0.5749, 0.8865, 0.9353], ["Zr", 0.6638, 0.0747, 0.7307], ["N", 0.7353, 0.9264, 0.7521], ["Zr", 0.748, 0.508, 0.9263], ["Al", 0.5763, 0.5778, 0.8204], ["O", 0.742, 0.6681, 0.732], ["O", 0.9903, 0.7582, 0.7586], ["O", 0.7536, 0.3928, 0.8933], ["N", 0.3292, 0.1415, 0.9562], ["Al", 0.4052, 0.0208, 0.8751], ["O", 0.4804, 0.9643, 0.9624], ["O", 0.4418, 0.6186, 0.8256], ["Al", 0.4833, 0.5559, 0.9252], ["N", 0.099, 0.1849, 0.9029], ["O", 0.9154, 0.4412, 0.7898], ["O", 0.067, 0.1073, 0.7563], ["Al", 0.6605, 0.4584, 0.6611], ["O", 0.6656, 0.6849, 0.7899], ["Zr", 0.9935, 0.6199, 0.6667], ["Al", 0.1562, 0.5489, 0.8491], ["N", 0.8129, 0.6412, 0.6466], ["O", 0.4484, 0.3531, 0.747], ["N", 0.0093, 0.0423, 0.9535], ["O", 0.9401, 0.3079, 0.9158], ["N", 0.7609, 0.9788, 0.9117], ["N", 0.4709, 0.6508, 0.7414], ["Al", 0.4763, 0.1407, 0.658], ["O", 0.5071, 0.4886, 0.6392]]}, "definitions": "The barrier for holes is the channel's valence edge less the insulator's, and that for electrons is the insulator's conduction edge less the channel's. By our own rule, the glass's valence edge passes over one filled level for every 20 anions, which in oxides usually puts it 0.2 to 0.7 eV under the highest, and with nitrogen can put it further. Its conduction edge passes over up to as many empty levels that are spread over fewer than ten atoms.", "run_times": ["r²SCAN and HSE06 on the channel's crystal (4 atoms): 11 s on 16 vCPUs (Intel Xeon).", "melt, quench and vibrations of the glass with PET-MAD, 6 runs (119 atoms): 1,091 to 1,161 s each on 4 vCPUs (Intel Xeon).", "r²SCAN relaxation of the glass in the DFT code, 6 runs (119 atoms): 146 to 546 s each on 16 vCPUs (Intel Xeon).", "levels of the glass in the DFT code, once with HSE06 and twice with dielectric-dependent PBE0, 6 runs (119 atoms): 312 to 539 s each on 16 vCPUs (Intel Xeon).", "melt and quench of the insulator on the channel with PET-MAD, 10 runs (300 atoms): 769 to 1,227 s each on 16 vCPUs (AMD EPYC, Intel Xeon).", "r²SCAN relaxation of the stack in the DFT code, 10 runs (390 atoms): 394 to 904 s each on 16 vCPUs (Intel Xeon)."]}